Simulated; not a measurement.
{"formula": "AgSbS2", "space_group": "P2_1/m", "property": "electric field gradients and quadrupole couplings", "method": {"name": "r²SCAN+rVV10", "program": "dft", "known_error": "In our tests on 74 crystals, 83 quadrupole couplings of various elements lay typically 10% from the measured ones, and within 25% four times in five, though small ones can be far off."}, "notes": ["The gradients are for atoms at rest. Vzz is the tensor's principal value of largest size. A coupling is the size of eQVzz/h, for the isotope's tabulated quadrupole moment Q (Stone, IAEA, INDC(NDS)-0833, 2021). A site's number counts its element's sites in the structure's order.", "Spin–orbit coupling is left out, which can move the gradients at and beside Sb. In our tests it moved some heavy elements' by next to nothing, and Bi's in Bi₂Se₃ by over half.", "The remaining notes are on the crystal's structure and ground state.", "r²SCAN+rVV10 puts Cu's and Ag's filled d levels too high, so such a compound's gap is typically 0.6 to 1.1 eV too narrow, and can close."], "caution": "Some of these results are doubtful; see the notes after them.", "values": {"sites": {"Ag": {"Vzz_1e21_V_per_m2": -16.5, "asymmetry": 0.01}, "Sb": {"Vzz_1e21_V_per_m2": -21.6, "asymmetry": 0.15, "Vzz_axis": "at 24° to its shortest bond (to S)", "isotope": "121Sb", "quadrupole_coupling_size_MHz": 284, "highest_NQR_line_MHz": 84.8}, "S1": {"Vzz_1e21_V_per_m2": -7.6, "asymmetry": 0.23, "isotope": "33S", "quadrupole_coupling_size_MHz": 12.8, "highest_NQR_line_MHz": 6.43}, "S2": {"Vzz_1e21_V_per_m2": 10.9, "asymmetry": 0.88, "isotope": "33S", "quadrupole_coupling_size_MHz": 18.3, "highest_NQR_line_MHz": 10.3}}}, "structure": {"cell": {"a": 7.788, "b": 3.852, "c": 6.059, "beta": 82.1}, "sites": [["Ag", "2e", -0.0506, 0.25, 0.1906], ["Sb", "2e", 0.5925, 0.25, 0.7108], ["S", "2e", 0.1879, 0.25, 0.4067], ["S", "2e", 0.6611, 0.25, 0.0929]], "relaxed_in": "r²SCAN+rVV10", "starting_structure": "a calculated one from the Alexandria database"}, "ground_state": {"method": "r²SCAN+rVV10", "program": "dft", "energy_above_hull_meV_per_atom": 45, "magnetic_order": "none"}, "notes_on_the_results": {"notes": ["By Löwdin's projections, Sb's p orbital along the axis of Vzz holds 0.92 electrons, and the two across it 0.76 each on average. These counts move charge from anions to cations, so they compare only between sites with like neighbours, and to about 0.03 electron. In our tests an imbalance of under 0.2 electron followed the gradient poorly.", "Where the asymmetry is near 1, Vzz's sign and axis say little.", "The remaining notes are on the crystal's structure and ground state.", "The crystal's relaxation moved far from the starting structure.", "The crystal lies 45 meV per atom above another structure of this formula, a measured one (COD 9002733) in space group C2/c."]}, "run_times": {"this_property": ["r²SCAN+rVV10 single point with electric field gradients (8 atoms, 210 k-points): 11 s on 4 vCPUs (AMD EPYC).", "r²SCAN+rVV10 single point (8 atoms, 210 k-points): 15 s on 4 vCPUs (AMD EPYC).", "Together these used 1.7 vCPU-minutes."]}}